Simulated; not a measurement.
{"formula": "Eu4OI6", "space_group": "P6_3mc", "property": "a calculation that gave no result", "of": {"calculation": "magnetocrystalline anisotropy", "settings": {"functional": "r2SCAN", "self-consistent": true}}, "method": {"name": "magnetocrystalline anisotropy, for the crystal as relaxed in r²SCAN+rVV10", "program": "dft"}, "notes": ["The remaining notes are on the crystal's structure and ground state.", "r²SCAN can make the volume of a compound of divalent Eu 5% too small.", "r²SCAN puts europium's filled 4f states too high, so the real gap may be much wider than r²SCAN's.", "With spin–orbit coupling a gap in r²SCAN+rVV10 is usually too narrow, so it needn't be nearer the real one than the gap without.", "r²SCAN+rVV10 can choose the wrong magnetic order, or give one to a crystal that really has none."], "caution": "The crystal's structure or ground state is in some doubt; see the notes after the results.", "structure": {"cell": {"a": 10.336, "c": 7.951}, "sites": [["Eu", "2b", "1/3", "2/3", 0], ["Eu", "6c", 0.2062, 0.7938, 0.3893], ["O", "2b", "1/3", "2/3", 0.2961], ["I", "6c", 0.1343, 0.8657, 0.0115], ["I", "6c", 0.465, 0.535, 0.6956]], "relaxed_in": "r²SCAN+rVV10", "starting_structure": "a measured one from the Crystallography Open Database"}, "ground_state": {"method": "r²SCAN+rVV10", "program": "dft", "energy_above_hull_meV_per_atom": 0, "magnetic_order": "ferromagnetic"}, "notes_on_the_results": {"notes": ["The anisotropy is not settled, since the spins' response to spin–orbit coupling comes out unstable. An unstable response may be the method's fault, or the calculated collinear order may be no minimum.", "The remaining notes are on the crystal's structure and ground state.", "The ground state's band edges weren't searched for again with spin–orbit coupling, so its gap with that may be too wide."]}, "run_times": {"this_calculation": ["r²SCAN single point with force-theorem magnetic anisotropy, stopped by an error, 3 runs (22 atoms, 3×3×3 k-mesh, spin-polarised): 3.6 to 5.0 min each on 16 vCPUs (AMD EPYC), summing to 12 min."]}}